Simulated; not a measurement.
{"formula": "Mg17PdZn11", "space_group": "Cm", "property": "relaxed structure and formation energy", "method": {"name": "r²SCAN", "program": "dft", "known_error": "On alloys and other crystals with few anions or none in our tests, it missed measured formation enthalpies by 0.05 eV per atom and volumes by 1.5% on average. Its competing phases and elements may have used any of our builds. Put on one zero, their energies agreed within 0.13 meV per atom in nine of ten, but about one magnetic run in fifty ended in another state."}, "notes": ["The hull is built from a list of measured and predicted phases of these elements, in the same method. Most of those were relaxed by a learned potential and then loosely by DFT, which in a few left the potential's cell as it was.", "In our tests the cohesive energies of 22 transition metals missed by 0.4 eV per atom on average, and a compound carries its elements' errors in proportion.", "The states at the Fermi level are averaged over about 0.1 eV.", "A label such as Mg1 counts that element's sites, in the structure's order.", "The formation energy is relative to hcp Mg, fcc Pd (ferromagnetic in r²SCAN, unlike the real metal; the moments lower that metal by about 10 meV per Pd atom) and hcp Zn.", "Our list of phases has no other structure of this formula, so none was compared."], "caution": "Some of these results are doubtful; see the notes after them.", "structure": {"cell": {"a": 10.172, "b": 14.276, "c": 8.815, "beta": 125.14}, "sites": [["Mg", "2a", 0, 0, 0], ["Mg", "2a", -0.0134, 0, 0.3745], ["Mg", "2a", 0.3183, 0, 0.0593], ["Mg", "2a", 0.3291, 0, 0.7192], ["Mg", "2a", 0.7194, 0, 0.4216], ["Mg", "4b", 0.1202, 0.1992, 0.0315], ["Mg", "4b", 0.2792, 0.3611, 0.7119], ["Mg", "4b", 0.3113, 0.3009, 0.4003], ["Mg", "4b", 0.367, 0.3463, 0.1024], ["Mg", "4b", 0.4815, 0.1611, 0.3097], ["Mg", "4b", 0.4977, 0.1694, 0.7173], ["Pd", "2a", 0.6832, 0, 0.8871], ["Zn", "2a", 0.5084, 0, 0.5297], ["Zn", "4b", 0.0909, 0.4074, 0.0758], ["Zn", "4b", 0.0482, 0.0905, 0.7141], ["Zn", "4b", 0.1443, 0.182, 0.53], ["Zn", "4b", 0.2327, 0.0932, 0.3484], ["Zn", "4b", 0.3231, 0.1838, 0.8981]], "relaxed_in": "r²SCAN", "before_relaxation": {"source": "a calculated one from the Alexandria database", "space_group": "Cm", "cell": {"a": 10.284, "b": 14.032, "c": 8.766, "beta": 120.27}, "sites": [["Mg", "2a", 0, 0, 0], ["Mg", "2a", 0.0071, 0, 0.4015], ["Mg", "2a", 0.3118, 0, 0.0665], ["Mg", "2a", 0.3214, 0, 0.7051], ["Mg", "2a", 0.6885, 0, 0.3554], ["Mg", "4b", 0.1013, 0.2038, 0.0365], ["Mg", "4b", 0.2704, 0.3771, 0.6948], ["Mg", "4b", 0.3125, 0.306, 0.3972], ["Mg", "4b", 0.325, 0.3652, 0.0771], ["Mg", "4b", 0.4755, 0.173, 0.2856], ["Mg", "4b", 0.4954, 0.179, 0.7039], ["Pd", "2a", 0.6431, 0, 0.8365], ["Zn", "2a", 0.4924, 0, 0.4946], ["Zn", "4b", 0.0471, 0.4054, 0.0328], ["Zn", "4b", 0.053, 0.0938, 0.7251], ["Zn", "4b", 0.1486, 0.1886, 0.5378], ["Zn", "4b", 0.2337, 0.0952, 0.3445], ["Zn", "4b", 0.3055, 0.1944, 0.8906]]}}, "values": {"formation_energy_eV_per_atom": -0.124, "energy_above_hull_meV_per_atom": 30, "cohesive_energy_eV_per_atom": 1.83, "band_gap_eV": 0.0, "states_at_fermi_level_per_eV_per_atom": 0.3, "unenhanced_sommerfeld_coefficient_mJ_per_K2_per_mol_of_atoms": 0.7, "density_g_per_cm3": 3.93, "volume_Å3_per_atom": 18.05, "magnetic_order": "none", "dimensions_of_bonding": 3, "is_polar": true, "nearest_neighbours_Å": {"Pd–Zn": 2.58, "Zn–Zn": 2.58, "Mg–Pd": 2.77, "Mg–Zn": 2.78, "Mg–Mg": 2.92}, "neighbours": {"Mg1": "1 Pd at 2.77 Å, 4 Zn (2 at 2.90 and 2 at 3.11 Å) and 8 Mg at 2.97 to 3.38 Å", "Mg2": "6 Zn (2 at 2.95, 2 at 2.96 and 2 at 2.98 Å) and 7 Mg at 2.95 to 3.43 Å", "Mg3": "7 Mg at 2.95 to 3.44 Å and 9 Zn (6 at 2.98 to 3.00 and 3 at 3.40 to 3.42 Å)", "Mg4": "4 Mg (2 at 2.97, 1 at 3.03 and 1 at 3.06 Å), 1 Pd at 3.00 Å and 11 Zn at 3.01 to 3.12 Å", "Mg5 and Mg10": "5 Zn at 2.80 to 3.09 Å and 8 Mg (7 at 2.95 to 3.08 and 1 at 3.44 to 3.50 Å)", "Mg6 and Mg8": "5 Zn at 2.78 to 3.05 Å and 8 Mg at 2.96 to 3.43 Å", "Mg7": "4 Zn (1 at 2.81, 2 at 2.91 and 1 at 3.00 Å), 8 Mg (7 at 2.92 to 3.08 and 1 at 3.51 Å) and 1 Pd at 3.00 Å", "Mg9": "1 Pd at 2.80 Å, 4 Zn (2 at 2.81 to 2.82 and 2 at 3.16 to 3.18 Å) and 8 Mg at 2.95 to 3.32 Å", "Mg11": "1 Pd at 2.90 Å, 7 Mg at 2.92 to 3.51 Å and 8 Zn (5 at 2.94 to 3.00 and 3 at 3.44 to 3.51 Å)", "Pd": "3 Zn (1 at 2.58 and 2 at 2.68 Å) and 8 Mg at 2.77 to 3.00 Å", "Zn1": "1 Pd at 2.58 Å, 2 Zn at 2.65 Å and 9 Mg at 2.81 to 3.42 Å [distorted icosahedron]", "Zn2": "2 Zn at 2.58 and 2.64 Å, 1 Pd at 2.68 Å and 8 Mg at 2.82 to 3.03 Å", "Zn3, Zn4, Zn5 and Zn6": "3 Zn at 2.58 to 2.67 Å and 9 Mg at 2.78 to 3.51 Å [distorted icosahedron]"}, "lowest_mixture_of_other_formulas": [{"formula": "MgZn2", "space_group": "P6_3/mmc", "share_of_atoms": 0.414, "formation_energy_eV_per_atom": -0.165, "structure_is_from": "the Materials Project"}, {"formula": "Mg8PdZn3", "space_group": "P2", "share_of_atoms": 0.414, "formation_energy_eV_per_atom": -0.208, "structure_is_by_analogy": true}, {"formula": "Mg", "share_of_atoms": 0.172}], "energy_above_that_mixture_meV_per_atom": 30}, "notes_on_the_results": {"notes": ["DFT reaches this structure both by itself and after a learned potential has taken the relaxation's first steps. No distortion of lower symmetry was looked for, except any that an order of spins or orbitals brings, so the crystal may be unstable against one.", "The crystal's relaxation moved far from the starting structure.", "No lower state came from starting with parallel spins."]}, "run_times": {"relaxation_and_ground_state": ["The learned potential PET-MAD, first guess at the structure, which DFT may not use (29 atoms): 12 s on 4 vCPUs (AMD EPYC).", "r²SCAN single point, 6 runs (29 atoms): from 18 s (4×4×4 k-mesh, light settings) to 89 s (192 k-points) on 16 vCPUs, summing to 4.5 min.", "r²SCAN relaxation, 5 runs (29 atoms): from 39 s (3×3×3 k-mesh, 4 steps) to 2.4 min (192 k-points, 4 steps) on 16 vCPUs (Intel Xeon), summing to 6.7 min.", "r²SCAN single point with band energies (29 atoms, 96 k-points, bands at 145 k-points): 1.7 min on 16 vCPUs (Intel Xeon).", "Together these used 3.5 vCPU-hours."]}}